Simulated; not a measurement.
{"formula": "LiCuO", "space_group": "I4/mmm", "property": "point defect", "of": {"defect": "Zn on Cu's site"}, "method": {"name": "r²SCAN supercell at one k-point, searched from several starting structures in PBEsol, relaxed in VASP, given its energies by single points in our DFT code, corrected for its size, and set against HSE06's band edges", "program": "VASP 6.6.1 for the supercells' structures, with our DFT code for their energies, our DFT code for the band edges and the permittivity, and pydefect 0.10.1 for the correction", "known_error": "Twenty donors' levels were 0.15 eV from measured ones on average, but the seven deeper than 0.1 eV were 0.4 off and the worst 1.4; formation energies were 0.5 eV off for Schottky and Frenkel pairs, nearly all in halides, and a like calculation of neutral oxygen vacancies was 0.8 eV off. All those tests but the oxygen vacancies' had VASP's energies for the supercells, and not our DFT code's. The cells weren't relaxed again in our DFT code, which would usually change the energies only slightly. A capture's relaxation and emission peak are more sensitive to that."}, "notes": ["Charges from +1 to −1 were calculated, in a supercell of 96 atoms whose images lie 11.4 Å apart. There, at one mean-value k-point, away from Γ, VASP relaxed eleven defect structures with PBEsol, and then, with r²SCAN, the best at each charge that the defect held. A relaxation stops, often at its first step in the second functional, once it is predicted to gain under 4 meV more in the first or 8 meV in the second, and that gain is counted. One that runs out of steps may have up to 50 meV left. The size correction (after Kumagai and Oba) uses a static permittivity of 6.4 to 8.6 by axis.", "O₂ is taken as no richer than at 1000 K and 1 bar, and all else is at 0 K.", "Only the nearest neighbours are listed, so longer bonds may be left out.", "The remaining notes are on the crystal's structure and ground state.", "r²SCAN puts Cu's and Ag's filled d levels too high, so such a compound's gap is typically 0.8 to 1.5 eV too narrow, and can close."], "caution": "Some of these results are doubtful; see the notes after them.", "values": {"host_band_gap_eV": 2.29, "stable_charges": [1, 0, -1], "transition_levels": [{"charges": "+1/0", "above_valence_band_eV": 1.62, "below_conduction_band_eV": 0.67}, {"charges": "0/-1", "above_valence_band_eV": 1.97, "below_conduction_band_eV": 0.33}], "formation_energy_with_fermi_level_at_valence_band_top_eV": {"+1": 0.48, "0": 2.11, "-1": 4.08}, "formation_energy_with_fermi_level_in_mid_gap_eV": 1.63, "growth_for_these_energies": {"favours_the_defect": "most", "chemical_potentials_from_elements_at_0_K_eV": {"Zn": -1.5, "Cu": 0.0}, "in_equilibrium_with": ["elemental Cu", "solid ZnO from the Materials Project", "solid Li₁₀Zn₄O₉ from the Materials Project"]}, "unpaired_electrons": {"+1": 0, "0": 1, "-1": 0}, "capture_of_a_carrier": {"charge_before": 0, "captures": "hole", "zero_phonon_line_eV": 1.63, "relaxation_energy_eV": null, "mean_phonon_energy_meV": null, "huang_rhys_factor": null, "classical_barrier_to_nonradiative_capture_eV": null, "emission_peak_if_radiative_eV": null, "emission_width_at_300_K_eV": null}}, "structure": {"cell": {"a": 8.394, "c": 3.824}, "sites": [["Li", "8i", 0.3518, 0, 0], ["Cu", "8h", 0.3412, 0.3412, 0], ["O", "8j", 0.1904, 0.5, 0]], "relaxed_in": "r²SCAN", "starting_structure": "a measured one from the Crystallography Open Database"}, "ground_state": {"method": "r²SCAN", "program": "our DFT code", "energy_above_hull_meV_per_atom": 0, "magnetic_order": "none"}, "notes_on_the_results": {"notes": ["Aligned by the mean electrostatic potential, HSE06's valence-band top lies 0.66 eV below r²SCAN's, and its conduction-band bottom 0.11 eV above r²SCAN's, whose gap is 1.52 eV with the supercell's settings. Unless it is said below, a deep level stays put while those edges move, so its depth changes by that edge's shift.", "The formation energies and levels are from single points in our DFT code with r²SCAN, at the same k-point, on the structures that VASP relaxed: the perfect cell's and the defect's at charges of +1, 0 and −1. The elements' energies are our DFT code's too, as the chemical potentials are. The structures, the spins, the orbitals that decide which states count, the trapped electron's binding and the relaxation that follows a capture are VASP's. So are r²SCAN's own gap and band edges above.", "At a charge of +1, it has 2 O at 1.84 Å, where Cu had 2 O at 1.84 Å. At a charge of 0, with one unpaired electron and 58% of the atoms' spin on one Zn, one Cu and two O, it has 2 O at 2.00 Å, where Cu had 2 O at 1.84 Å, and lies 0.8 Å off the site. At a charge of −1, it has 2 O at 2.18 Å, 2 Li at 2.48 Å and 3 Cu at 2.57 Å, where Cu had 2 O at 1.84 Å and 2 Cu at 2.67 Å, and lies 1.1 Å off the site.", "At a charge of 0 the defect can capture a hole from the valence-band top, which frees 1.63 eV. The energy that the atoms then give to phonons is uncertain, since before they move the captured carrier may lie partly in a band, so it isn't given, and nor is what follows from it. Any error in HSE06's gap passes into these energies.", "These further numbers aren't settled. At a charge of 0 the search for a trapped electron found one that is bound by 1.01 eV, but only 19% of it lies on its leading atom. The distortion that traps the electron costs 0.37 eV, so that its light would peak at 0.91 eV."]}, "run_times": {"this_property": ["Our DFT code, r²SCAN single point (12 atoms, 81 k-points): 9 s on 4 vCPUs (AMD EPYC).", "Our DFT code, HSE06 single point with band energies (12 atoms, 192 k-points, bands at 2 k-points): 51 s on 16 vCPUs (AMD EPYC).", "Our DFT code, r²SCAN single point with band energies (12 atoms, 192 k-points, bands at 4 k-points): 8 s on 4 vCPUs (AMD EPYC).", "Our DFT code, r²SCAN DFPT Γ-point phonons, permittivity and Born charges with their ground state (12 atoms, 160 k-points, further k-points of its own for the field's response): 24 s on 16 vCPUs (AMD EPYC).", "pydefect, finite-size charge corrections, 18 runs: 2 to 4 s each on 4 vCPUs (AMD EPYC), summing to 53 s.", "Our DFT code, r²SCAN single point, 4 runs (96 atoms, 1 k-point): from 69 s (charged cell) to 2.9 min (spin-polarised) on 4 vCPUs (Intel Xeon), summing to 6.5 min.", "Its runs, timed or not, include those on the perfect crystal, and any on an element, but not those behind its hull of competing phases."]}}